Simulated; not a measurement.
{"formula": "Li4Ra3P4", "space_group": "Immm", "property": "refractive index and optical absorption", "method": {"name": "r²SCAN by independent particles, moved to HSE06's gap, without excitons, local fields, phonons or spin–orbit coupling", "program": "dft", "known_error": "In our tests on 54 crystals with direct gaps over 1.2 eV, it missed the refractive index measured below the gap by 3% on average, while Abbe numbers were about a quarter too high, and absorption near the edge was often only half the measured."}, "notes": ["Local fields, which are strong in a molecule or a molecular ion, would lower the index most along its bonds, and can halve the birefringence.", "The onsets share the error of HSE06's gap. In our tests on 150 semiconductors to which it gave 1 to 4 eV, HSE06 missed the measured gap by 0.3 eV on average, and was up to about 1 eV too narrow in ionic ones.", "Coordinates of k are in the reciprocal axes of the conventional cell.", "The remaining notes are on the crystal's structure and ground state.", "Nearly all the compounds of Ra from which the hull is built are copies of like elements' compounds, so a missing competing phase is likelier than usual."], "caution": "Some of these results are doubtful; see the notes after them.", "values": {"refractive_index_at_long_wavelengths": 2.74, "electronic_permittivity": 7.49, "refractive_index_at_589_nm": 3.14, "refractive_index_at_589_nm_by_polarisation": {"along a": 3.08, "along b": 3.22, "along c": 3.13}, "birefringence_at_long_wavelengths": 0.106, "birefringence_at_589_nm": 0.135, "abbe_number": null, "onset_of_direct_absorption_at_1_per_μm_eV": 1.84, "onset_above_band_gap_eV": 0.79, "onset_of_direct_absorption_at_10_per_μm_eV": 2.84, "direct_absorption_at_589_nm_per_μm": 4.7, "efficiency_of_an_ideal_solar_cell_0.5_μm_thick_by_direct_absorption_percent": 16.8}, "structure": {"cell": {"a": 4.669, "b": 7.126, "c": 16.146}, "sites": [["Li", "8l", 0, 0.3076, 0.3143], ["Ra", "2a", 0, 0, 0], ["Ra", "4j", 0.5, 0, 0.3709], ["P", "4h", 0, 0.1588, 0.5], ["P", "4i", 0, 0, 0.2128]], "relaxed_in": "r²SCAN", "starting_structure": "a guess, made by putting other elements into another crystal's structure, with its cell estimated from like compounds, by learned potentials and a fit to DFT's volumes"}, "ground_state": {"method": "r²SCAN", "program": "dft", "energy_above_hull_meV_per_atom": 16, "magnetic_order": "none"}, "notes_on_the_results": {"notes": ["Every transition is moved up by 0.39 eV, which makes the least direct gap 1.05 eV, as in HSE06. That is also its band gap.", "The transition across r²SCAN's least direct gap, at a point near k = (0, 0.49, 0.05), is forbidden or nearly so: its Kane energy 2|p|²/m is under 0.01 eV. The first transition at that point whose mean Kane energy is 1 eV or more lies 1.85 eV higher.", "Direct absorption that is under 1 per μm, but can still matter in a thick piece, begins at the least direct gap of 1.05 eV.", "The polarisations' onsets lie close together: their spread, from where one reaches 1 per μm to where all do, is 0.07 eV.", "Up to 8 eV, the mean ε₂, smoothed by 0.1 eV, has a peak of 14 at 4.2 eV.", "Light of 589 nm lies above the direct gap, so the index there is the real part of a complex one, which we haven't tested and which can change fast with the wavelength. The mean index rises by 0.1789 from 656 to 486 nm, for an Abbe number of 12.0, which doesn't count, since the crystal absorbs at or near those wavelengths.", "Sunlight (AM1.5G) offers 45.9 mA/cm² above the band gap of 1.05 eV, of which a film 500 nm thick on a mirror, with no reflection at its front, absorbs 24.7. With only the radiative loss of a perfect absorber with that gap, a film's efficiency would be 16.8%.", "The remaining notes are on the crystal's structure and ground state.", "At its size, the gap in r²SCAN is typically 20 to 40% too narrow, by our tests, and can be under half the real one."]}, "run_times": {"this_property": ["HSE06 single point with band energies (11 atoms, 72 k-points, bands at 3 k-points): 35 s on 16 vCPUs (Intel Xeon).", "r²SCAN single point with independent-particle optics, 2 runs (11 atoms, 135 k-points): 52 s (1 k-point for the optics, 32 empty bands) and 9.9 min (65 empty bands, k·p interpolation between the k-points) on 4 vCPUs (Intel Xeon).", "Together these used 52 vCPU-minutes."]}}